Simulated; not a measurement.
{"what": "The passage of one Pt atom through graphene with a trivacancy.", "series": ["Metals through graphene with a trivacancy (the metal changes)", "Pt through openings in graphene (the opening changes)"], "method": "Plane-wave PAW DFT in our DFT code, with a smooth cutoff about 570 eV, Gaussian smearing of 0.05 eV, a dipole correction and a search for lower electronic states at each minimum and top. Structures, and every value that names no other method, are from r²SCAN+rVV10 on a shifted 2×2 k-mesh, at its own lattice constant. The values of HSE06+rVV10, rev-vdW-DF2, RPBE are single points at those structures, and not their own minima or saddles. HSE06's rVV10 has our DFT code's own fitted damping. RPBE has no dispersion. Each value under energies includes the change that r²SCAN+rVV10 gave on a shifted 4×4 k-mesh. The periodic cell is neutral, with one guest, and the sheet free-standing, with no substrate, metal film or field. Energies are static, with no zero-point or thermal terms, and with collinear spin and no spin–orbit coupling.", "search": "The learned potential PET-MAD-S 1.6 proposed the structures: it dropped the atom on up to ten spots of each face (or of one, where they're alike) and put it at 16 random places in the sheet, all within 2.9 Å of the defect's middle. The minima and tops given here were then relaxed in r²SCAN+rVV10, with every atom free and the cell fixed, the tops by a climbing elastic band. The atom was also dropped into the widest channel in r²SCAN+rVV10 itself. The path is the lowest over all those hops, which may be joined through copies by symmetry. Hops that looked far lower than the highest weren't climbed. No path was tried on which the atom stays behind in place of one of the sheet's, so a lower route may exist.", "lab_check": "The barriers are unchecked, as we found no measured one for a metal's passage through a known opening. Against related measurements, mostly on supported sheets or bulk crystals, r²SCAN+rVV10 missed two of our marks. Taking a top under the free atom's energy plus 0.3 eV as passable, it gave 4 of 5 reported outcomes (3 of them inferred with DFT's help), but not the only one that was blocked, Au at bilayer silica. For K on graphene it gave a binding 46% (0.46 eV) stronger, and a height just over 7% lower, than those on graphite, against marks of 25% and 7%. It met our marks on 6 bond lengths in graphene's holes (1.2% off on average; 4 are EXAFS fits of N-doped carbon powders) and on adatoms' sites and magnetism (5 of 6 right, but not Co's site).", "known_errors": "The search can miss a lower path or minimum. A second one, with other random starts and twice the effort, moved 5 of 58 random cases' barriers by over 0.1 eV: one down by 0.4 eV (53%), and four up by 8 to 14%. Another learned potential led DFT to a barrier over 0.1 eV lower in 2 of 27 (by 4 to 5%), and to such a deeper minimum in 1 of 28 (by 7% of its binding). Cells about twice as large moved 10 barriers by 0.05 eV on average (1.5% of their mean, but 45% of the smallest), and their binding energies by up to 7%, though the cases that depend most on the k-mesh weren't among them. In 4 cases VASP, on the same structures, differed by up to 0.02 eV in the barrier (at most 8%) and up to 0.13 eV in the binding energy (29% of that one).", "definitions": "A minimum counts if the guest has pulled none of the sheet's atoms from its place and lies within 3.7 Å of the defect's axis, or else only where no other was found. A landing is the lowest such one that an atom dropped from that side relaxed into, which can lie within the sheet, or at which the proposed paths stopped at over 0.5 Å from the middle on that side, if the way from there has the same top. A barrier is the path's top over that landing, so it leaves out the energy to get away again afterwards. The binding energy is the free atom's and the empty sheet's, less that of the deepest minimum that counts, which needn't lie on the path. A height is over the sheet's middle plane, as that lies about the atom. The solid metal is fcc Pt.", "empty_sheet": {"cell": "C69", "unstrained_lattice_constant_A": 2.455, "faces_are_alike": true, "widest_straight_channel_radius_to_the_nuclei_A": 1.91, "buckling_A": 0.0, "cell_moment_muB": {"r²SCAN+rVV10": 1.0, "HSE06+rVV10": 1.0, "rev-vdW-DF2": 1.0, "RPBE": 1.0}, "about_the_moments": "On the finer k-mesh r²SCAN+rVV10 gives the cell 0.5 μB, so these moments, and the splitting of any levels, come partly from the coarser one.", "work_function_of_the_upper_face_eV": 4.8, "about": "This is the lowest form that was found from starts near the plain cut. One whose atoms have hopped to other sites could be lower.", "largest_move_as_the_opening_relaxed_A": 0.47}, "free_atom_moment_muB": {"r²SCAN+rVV10": 2.0, "HSE06+rVV10": 2.0, "rev-vdW-DF2": 2.0, "RPBE": 2.0}, "outcome": "From above the atom relaxes as far as it does from below, so no barrier was found on the way in. What holds it back is the depth of its minimum. In r²SCAN+rVV10 the opening holds the atom 7.0 eV more tightly than the perfect sheet does, so getting away costs more than passing.", "energies": {"barrier_from_above_eV": {"r²SCAN+rVV10": 0.0}, "binding_energy_eV": {"r²SCAN+rVV10": 8.74, "HSE06+rVV10": 8.63, "rev-vdW-DF2": 8.42, "RPBE": 7.09}, "deepest_minimum_over_the_solid_metal_eV": {"r²SCAN+rVV10": -2.63}, "deepest_minimum_over_an_adatom_on_the_perfect_sheet_eV": {"r²SCAN+rVV10": -6.99, "HSE06+rVV10": -7.03, "rev-vdW-DF2": -6.57, "RPBE": -6.0}}, "agreement": {"binding_energy": "The 4 functionals span 1.65 eV (19% of r²SCAN+rVV10's value), and agree on the sign."}, "landing_from_above": {"height_A": -0.01, "nearest_neighbours_A": {"C": [2.01, 2.06, 2.06]}, "guest_hirshfeld_moment_muB": 0.0, "guest_bader_charge_e": 0.55, "sheet_bonds_opened": ["C–C from 1.81 to 2.56 Å", "C–C from 1.84 to 2.56 Å"], "largest_move_of_a_sheet_atom_A": 0.67, "cell_moment_muB": {"r²SCAN+rVV10": 0.0, "HSE06+rVV10": 0.0, "rev-vdW-DF2": 0.0, "RPBE": 0.0}, "work_function_of_the_upper_face_eV": 4.53}, "structures": {"about": "Cartesian positions in Å, from r²SCAN+rVV10, of the guest and of 24 of the sheet's atoms about its way.", "cell": [[14.728, 0.0, 0.0], [-7.364, 12.755, 0.0], [0.0, 0.0, 14.0]], "empty": ["C -1.23 2.19 0.00", "C 0.00 1.60 0.00", "C -1.24 3.63 0.00", "C 2.44 -4.03 0.00", "C 1.39 -1.63 0.00", "C 2.46 -2.60 0.00", "C 2.37 -0.11 0.00", "C 3.69 -0.62 0.00", "C 1.23 2.19 0.00", "C 2.40 1.37 0.00", "C 0.00 4.33 0.00", "C 1.24 3.63 0.00", "C 3.74 -2.02 0.00", "C 3.64 2.16 0.00", "C -3.69 -0.61 0.00", "C -2.44 -4.03 0.00", "C -3.74 -2.02 0.00", "C -2.46 -2.60 0.00", "C -2.38 -0.10 0.00", "C -3.65 2.17 0.00", "C -2.40 1.37 0.00", "C 0.00 -3.87 0.00", "C -1.38 -1.64 0.00", "C 0.00 -2.23 0.00"], "landing_from_above": ["Pt 0.00 -0.37 -0.02", "C -1.20 2.34 -0.02", "C 0.00 1.64 -0.02", "C -1.21 3.75 -0.01", "C 2.43 -4.13 0.02", "C 1.12 -2.09 0.00", "C 2.39 -2.70 0.01", "C 2.29 0.19 -0.02", "C 3.54 -0.54 -0.02", "C 1.20 2.34 -0.02", "C 2.41 1.58 -0.02", "C 0.00 4.46 -0.01", "C 1.22 3.75 -0.01", "C 3.61 -1.96 -0.01", "C 3.65 2.27 -0.02", "C -3.54 -0.54 -0.02", "C -2.43 -4.13 0.01", "C -3.61 -1.96 -0.01", "C -2.39 -2.70 0.00", "C -2.29 0.19 -0.02", "C -3.65 2.27 -0.01", "C -2.41 1.58 -0.02", "C 0.00 -4.27 0.03", "C -1.12 -2.09 0.00", "C 0.00 -2.90 0.02"]}, "run_times": ["relaxation with r²SCAN+rVV10 in our DFT code (2 atoms): 4 s on 8 vCPUs (AMD EPYC).", "starting structures, relaxed by the learned potential PET-MAD-S 1.6 (69 atoms): 50 s on 4 vCPUs (AMD EPYC).", "r²SCAN+rVV10 relaxations in our DFT code, with searches for lower electronic states, 25 runs (69 to 70 atoms): 84 to 827 s each on 16 vCPUs (AMD EPYC, Intel Xeon).", "a search for resting places and paths, by the learned potential PET-MAD-S 1.6 (70 atoms): 151 s on 8 vCPUs (AMD EPYC).", "single points in our DFT code, with searches for lower electronic states, by r²SCAN+rVV10, rev-vdW-DF2, RPBE, 3 runs (1 to 70 atoms): 229 to 588 s each on 16 vCPUs (AMD EPYC).", "HSE06+rVV10 single point in our DFT code, started from r²SCAN+rVV10's, with searches for lower electronic states, 3 runs (1 to 70 atoms): 26 to 45 s each on one H200.", "r²SCAN+rVV10 relaxation of the solid metal in our DFT code (1 atoms): 10 s on 8 vCPUs (AMD EPYC)."]}